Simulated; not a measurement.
{"formula": "Am2Zr7O16", "space_group": "R-3", "property": "magnetic ordering temperature, exchange couplings and magnons", "method": {"name": "r²SCAN fit to collinear orders' energies, with a classical Monte Carlo", "program": "The DFT code and UppASD 6.0.2", "known_error": "Our tests had too few crystals with such spins to give its error."}, "notes": ["These values belong to the calculated collinear order, which may well not be the real one, and another order would have others.", "The couplings are from the energies of collinear orders, with the relaxed crystal held. 11 runs were made, in cells of up to 50 atoms. The k-meshes have 36 to 81 points.", "The Curie–Weiss temperature is much rougher than an ordering temperature, and can have the wrong sign where couplings compete.", "With the same couplings, quantum spins S would have mean-field and Curie–Weiss temperatures (S + 1)/S times as large as these classical ones.", "The remaining notes are on the crystal's structure and ground state.", "Nearly all the compounds of Am from which the hull is built are copies of like elements' compounds, so a missing competing phase is likelier than usual.", "A partly filled 5f shell has several states in r²SCAN, and a calculation can end in one that is up to 0.1 eV per atom above the lowest, with another gap and another ranking of the magnetic orders. In our tests against measurement, r²SCAN bound trivalent americium too weakly, by about 0.8 eV for each Am atom, and tetravalent by 0.4. So it can make americium divalent where it really isn't.", "The ground state's moments on americium are the spins alone, without the orbital moments that spin–orbit coupling brings. In trivalent americium, the usual kind, the orbital moment cancels the spin, so americium may really have no moment.", "r²SCAN puts the filled 5f levels of americium too high and the empty ones too low, so the real gap may be much wider than r²SCAN's, as it was by 1.5 to 2 eV in our tests of three dioxides.", "The ground state's two gaps alone don't show whether spin–orbit coupling has inverted the bands.", "With spin–orbit coupling a gap in r²SCAN is usually too narrow, unless the bands are inverted, so it needn't be nearer the real one than the gap without.", "r²SCAN can choose the wrong magnetic order, or give one to a crystal that really has none."], "caution": "Some of these results are doubtful; see the notes after them.", "values": {"curie_temperature_K": null}, "structure": {"cell": {"a": 6.418, "c": 26.828}, "sites": [["Am", "6c", 0, 0, 0.3335], ["Zr", "3a", 0, 0, 0], ["Zr", "18f", 0.0013, 0.3728, 0.8848], ["O", "6c", 0, 0, 0.2366], ["O", "6c", 0, 0, 0.4275], ["O", "18f", 0.0072, 0.2811, 0.9579], ["O", "18f", 0.0139, 0.2904, 0.1367]], "relaxed_in": "r²SCAN", "starting_structure": "a guess, made by putting other elements into another crystal's structure, with its cell estimated from like compounds, by learned potentials and a fit to DFT's volumes"}, "ground_state": {"method": "r²SCAN", "program": "dft", "energy_above_hull_meV_per_atom": 1, "magnetic_order": "ferromagnetic", "kind_of_order_is_decided_in_this_method": false}, "notes_on_the_results": {"notes": ["Because of the f moments of Am, none of the figures below is given as a value.", "They are fitted to E = −Σ J e·e over pairs of unit vectors, so a positive J favours parallel spins. There are 4 couplings, out to 8.9 Å, which take in those of longer bonds. The fit misses the energies by 0.04 meV per spin, where those energies span 15 meV per spin. The spins are Am 7.0 μB, by the orders' net moments. Spin–orbit coupling is left out, and the functional describes the f moments of Am badly, so what follows may be far from the truth.", "The chief couplings in meV, each with the first atom's number of such neighbours: Am–Am +5.39 (3 at 3.71 Å), −0.25 (6 at 6.42 Å), −0.45 (3 at 7.41 Å), −0.07 (1 at 8.93 Å).", "All of one atom's couplings add up to: Am +13.2 meV.", "Cooled in UppASD, the model ends in another collinear order, 0.07 meV per spin below this order. That gain is 1.0% of the cooled state's energy. In that state the Am–Am pairs at 8.93 Å that are parallel in this order have a mean cosine of −1.00. The gain is under twice what the fit misses its own energies by, so it doesn't show which state is really lower.", "In a classical Monte Carlo (UppASD) the cooled state orders at 16 K, against 52 K in mean field. That state isn't the collinear order that was calculated. The Curie–Weiss temperature is +51 K for these classical spins.", "The remaining notes are on the crystal's structure and ground state.", "The magnetic order is undecided, since the lowest states are too close to rank with confidence."]}, "run_times": {"this_property": ["r²SCAN single point, 11 runs (spin-polarised): from 38 s (25 atoms, 81 k-points) to 4.4 min (50 atoms, 36 k-points) on 16 vCPUs (Intel Xeon), summing to 25 min.", "UppASD, classical Heisenberg Monte Carlo temperature scan with the model's ground state (2 spins and 13 couplings per cell, supercells of some thousands of spins): 23 s on 16 vCPUs (AMD EPYC).", "Together these used 6.8 vCPU-hours."]}}